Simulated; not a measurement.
{"formula": "As2SeS2", "space_group": "P2_1/c", "property": "infrared spectrum", "method": {"name": "r²SCAN+rVV10, from the harmonic vibrations at Γ and the Born charges, with the response to a field in r²SCAN", "program": "dft", "known_error": "In our tests of r²SCAN on 200 measured infrared and Raman lines of 41 crystals, half of the frequencies were within 1.6% and nine in ten within 7%, soft ones worst, but no intensity was compared with a measurement."}, "notes": ["By symmetry, the optical modes are 15Ag + 15Bg, seen in Raman spectra alone; and 14Au + 13Bu, seen in infrared spectra alone.", "Only a few kinds of bond are examined in naming a mode's motion, so it may also stretch others.", "The lines are at their harmonic, transverse frequencies. Stability away from Γ wasn't calculated. Intensities are areas, averaged over directions and for a mole of the formula as it's written. A relative one has the largest as 100, and is null where symmetry forbids the line. Brackets give the direction of the field that is absorbed. Only the main shares of the kinetic energy are given.", "The remaining notes are on the crystal's structure and ground state.", "The gap in r²SCAN+rVV10 is typically 20 to 30% too narrow, by our tests."], "caution": "The crystal's structure or ground state is in some doubt; see the notes after the results.", "values": {"infrared_active_lines": 27, "strongest_line_cm-1": 291, "its_intensity_km_per_mol": 515, "total_intensity_km_per_mol": 1195, "highest_polar_longitudinal_frequency_cm-1": 374, "lines": [{"frequency_cm-1": 44, "symmetry": "Ag", "relative_intensity": null, "raman_active": true, "kinetic_energy": "As 54%, Se 25%, S 22%"}, {"frequency_cm-1": 49, "symmetry": "Au (∥ b)", "relative_intensity": 0, "raman_active": false, "kinetic_energy": "As 52%, Se 40%"}, {"frequency_cm-1": 51, "symmetry": "Bg", "relative_intensity": null, "raman_active": true, "kinetic_energy": "As 46%, Se 34%, S 20%"}, {"frequency_cm-1": 62, "symmetry": "Ag", "relative_intensity": null, "raman_active": true, "kinetic_energy": "As 44%, S 29%, Se 27%"}, {"frequency_cm-1": 69, "symmetry": "Au (∥ b)", "relative_intensity": 0, "raman_active": false, "kinetic_energy": "As 53%, S 40%"}, {"frequency_cm-1": 70, "symmetry": "Ag", "relative_intensity": null, "raman_active": true, "kinetic_energy": "As 54%, S 24%, Se 22%"}, {"frequency_cm-1": 74, "symmetry": "Ag", "relative_intensity": null, "raman_active": true, "kinetic_energy": "As 65%, Se 20%"}, {"frequency_cm-1": 74, "symmetry": "Bu (⊥ b)", "relative_intensity": 0, "raman_active": false, "kinetic_energy": "As 50%, Se 27%, S 23%"}, {"frequency_cm-1": 77, "symmetry": "Bg", "relative_intensity": null, "raman_active": true, "kinetic_energy": "As 65%, S 27%"}, {"frequency_cm-1": 85, "symmetry": "Bg", "relative_intensity": null, "raman_active": true, "kinetic_energy": "Se 66%, As 24%"}, {"frequency_cm-1": 90, "symmetry": "Au (∥ b)", "relative_intensity": 5, "raman_active": false, "kinetic_energy": "Se 75%"}, {"frequency_cm-1": 91, "symmetry": "Ag", "relative_intensity": null, "raman_active": true, "kinetic_energy": "Se 46%, As 34%, S 20%"}, {"frequency_cm-1": 91, "symmetry": "Bu (⊥ b)", "relative_intensity": 2, "raman_active": false, "kinetic_energy": "As 44%, S 44%"}, {"frequency_cm-1": 92, "symmetry": "Bg", "relative_intensity": null, "raman_active": true, "kinetic_energy": "As 57%, Se 27%, S 17%"}, {"frequency_cm-1": 100, "symmetry": "Bu (⊥ b)", "relative_intensity": 7, "raman_active": false, "kinetic_energy": "Se 56%, As 35%"}, {"frequency_cm-1": 101, "symmetry": "Bg", "relative_intensity": null, "raman_active": true, "kinetic_energy": "S 43%, As 40%, Se 17%"}, {"frequency_cm-1": 105, "symmetry": "Bu (⊥ b)", "relative_intensity": 2, "raman_active": false, "kinetic_energy": "S 64%, As 27%"}, {"frequency_cm-1": 106, "symmetry": "Au (∥ b)", "relative_intensity": 0, "raman_active": false, "kinetic_energy": "As 58%, S 34%"}, {"frequency_cm-1": 111, "symmetry": "Ag", "relative_intensity": null, "raman_active": true, "kinetic_energy": "S 75%"}, {"frequency_cm-1": 123, "symmetry": "Bg", "relative_intensity": null, "raman_active": true, "kinetic_energy": "As 57%, S 23%, Se 20%"}, {"frequency_cm-1": 127, "symmetry": "Au (∥ b)", "relative_intensity": 0, "raman_active": false, "kinetic_energy": "S 55%, As 26%, Se 19%"}, {"frequency_cm-1": 131, "symmetry": "Ag", "relative_intensity": null, "raman_active": true, "kinetic_energy": "As 51%, Se 26%, S 23%"}, {"frequency_cm-1": 135, "symmetry": "Bu (⊥ b)", "relative_intensity": 0, "raman_active": false, "kinetic_energy": "As 50%, Se 31%, S 19%"}, {"frequency_cm-1": 138, "symmetry": "Bg", "relative_intensity": null, "raman_active": true, "kinetic_energy": "S 57%, As 39%"}, {"frequency_cm-1": 142, "symmetry": "Au (∥ b)", "relative_intensity": 1, "raman_active": false, "kinetic_energy": "As 69%, S 26%"}, {"frequency_cm-1": 148, "symmetry": "Bg", "relative_intensity": null, "raman_active": true, "kinetic_energy": "As 44%, S 39%, Se 17%"}, {"frequency_cm-1": 153, "symmetry": "Au (∥ b)", "relative_intensity": 1, "raman_active": false, "kinetic_energy": "As 52%, S 33%, Se 16%"}, {"frequency_cm-1": 159, "symmetry": "Au (∥ b)", "relative_intensity": 2, "raman_active": false, "kinetic_energy": "S 66%, As 31%"}, {"frequency_cm-1": 160, "symmetry": "Bu (⊥ b)", "relative_intensity": 2, "raman_active": false, "kinetic_energy": "As 58%, S 28%"}, {"frequency_cm-1": 163, "symmetry": "Ag", "relative_intensity": null, "raman_active": true, "kinetic_energy": "As 60%, S 25%, Se 15%"}, {"frequency_cm-1": 168, "symmetry": "Bg", "relative_intensity": null, "raman_active": true, "kinetic_energy": "S 62%, As 30%"}, {"frequency_cm-1": 187, "symmetry": "Bu (⊥ b)", "relative_intensity": 3, "raman_active": false, "kinetic_energy": "S 67%, As 29%"}, {"frequency_cm-1": 188, "symmetry": "Ag", "relative_intensity": null, "raman_active": true, "kinetic_energy": "S 63%, As 31%"}, {"frequency_cm-1": 212, "symmetry": "Ag", "relative_intensity": null, "raman_active": true, "kinetic_energy": "Se 51%, As 47%"}, {"frequency_cm-1": 215, "symmetry": "Au (∥ b)", "relative_intensity": 28, "raman_active": false, "kinetic_energy": "Se 54%, As 43%"}, {"frequency_cm-1": 219, "symmetry": "Bg", "relative_intensity": null, "raman_active": true, "kinetic_energy": "Se 55%, As 43%"}, {"frequency_cm-1": 226, "symmetry": "Bu (⊥ b)", "relative_intensity": 11, "raman_active": false, "kinetic_energy": "Se 54%, As 45%"}, {"frequency_cm-1": 241, "symmetry": "Au (∥ b)", "relative_intensity": 2, "raman_active": false, "kinetic_energy": "As 52%, Se 43%"}, {"frequency_cm-1": 243, "symmetry": "Ag", "relative_intensity": null, "raman_active": true, "kinetic_energy": "As 54%, Se 45%"}, {"frequency_cm-1": 256, "symmetry": "Bg", "relative_intensity": null, "raman_active": true, "kinetic_energy": "As 55%, Se 40%"}, {"frequency_cm-1": 259, "symmetry": "Bu (⊥ b)", "relative_intensity": 3, "raman_active": false, "kinetic_energy": "As 59%, Se 37%"}, {"frequency_cm-1": 291, "symmetry": "Ag", "relative_intensity": null, "raman_active": true, "kinetic_energy": "S 75%, As 25%", "motion": "stretches As–S"}, {"frequency_cm-1": 291, "symmetry": "Bu (⊥ b)", "relative_intensity": 100, "raman_active": false, "kinetic_energy": "S 71%, As 29%", "motion": "stretches As–S"}, {"frequency_cm-1": 325, "symmetry": "Bg", "relative_intensity": null, "raman_active": true, "kinetic_energy": "S 72%, As 26%", "motion": "stretches As–S"}, {"frequency_cm-1": 325, "symmetry": "Au (∥ b)", "relative_intensity": 4, "raman_active": false, "kinetic_energy": "S 74%, As 26%", "motion": "stretches As–S"}, {"frequency_cm-1": 332, "symmetry": "Bg", "relative_intensity": null, "raman_active": true, "kinetic_energy": "S 77%, As 22%", "motion": "stretches As–S"}, {"frequency_cm-1": 333, "symmetry": "Au (∥ b)", "relative_intensity": 9, "raman_active": false, "kinetic_energy": "S 76%, As 22%", "motion": "stretches As–S"}, {"frequency_cm-1": 334, "symmetry": "Ag", "relative_intensity": null, "raman_active": true, "kinetic_energy": "S 77%, As 22%", "motion": "stretches As–S"}, {"frequency_cm-1": 338, "symmetry": "Bu (⊥ b)", "relative_intensity": 7, "raman_active": false, "kinetic_energy": "S 76%, As 24%", "motion": "stretches As–S"}, {"frequency_cm-1": 352, "symmetry": "Bu (⊥ b)", "relative_intensity": 14, "raman_active": false, "kinetic_energy": "S 73%, As 25%", "motion": "stretches As–S"}, {"frequency_cm-1": 352, "symmetry": "Au (∥ b)", "relative_intensity": 14, "raman_active": false, "kinetic_energy": "S 75%, As 24%", "motion": "stretches As–S"}, {"frequency_cm-1": 353, "symmetry": "Ag", "relative_intensity": null, "raman_active": true, "kinetic_energy": "S 73%, As 27%", "motion": "stretches As–S"}, {"frequency_cm-1": 360, "symmetry": "Bg", "relative_intensity": null, "raman_active": true, "kinetic_energy": "S 73%, As 27%", "motion": "stretches As–S"}, {"frequency_cm-1": 367, "symmetry": "Bu (⊥ b)", "relative_intensity": 12, "raman_active": false, "kinetic_energy": "S 77%, As 23%", "motion": "stretches As–S"}, {"frequency_cm-1": 371, "symmetry": "Ag", "relative_intensity": null, "raman_active": true, "kinetic_energy": "S 78%, As 22%", "motion": "stretches As–S"}, {"frequency_cm-1": 371, "symmetry": "Au (∥ b)", "relative_intensity": 0, "raman_active": false, "kinetic_energy": "S 74%, As 26%", "motion": "stretches As–S"}, {"frequency_cm-1": 372, "symmetry": "Bg", "relative_intensity": null, "raman_active": true, "kinetic_energy": "S 73%, As 26%", "motion": "stretches As–S"}]}, "structure": {"cell": {"a": 4.483, "b": 9.458, "c": 11.921, "beta": 107.48}, "sites": [["As", "4e", 0.053, 0.1288, 0.2785], ["As", "4e", 0.2881, 0.673, 0.9833], ["Se", "4e", 0.1802, 0.0825, 0.6633], ["S", "4e", 0.0602, 0.7044, 0.5987], ["S", "4e", 0.3688, 0.6313, 0.3831]], "relaxed_in": "r²SCAN+rVV10", "starting_structure": "a calculated one from the Alexandria database"}, "ground_state": {"method": "r²SCAN+rVV10", "program": "dft", "energy_above_hull_meV_per_atom": 20, "magnetic_order": "none"}, "notes_on_the_results": {"notes": ["The Born charges, as means over directions and each element's atoms, are 2.27 for As, −1.45 for Se and −1.54 for S. A line's dipole needn't follow from the mean Born charges, since their principal values run from 0.94 to 3.44 for As, from −2.24 to −0.61 for Se and from −3.05 to −0.68 for S.", "The remaining notes are on the crystal's structure and ground state.", "The crystal lies 20 meV per atom above another structure of this formula, one from our own calculations in space group P2_1/c too but with its atoms arranged differently."]}, "run_times": {"this_property": ["r²SCAN+rVV10 finite-difference Γ-point phonons with their ground state (20 atoms, 48 k-points): 5.9 min on 16 vCPUs (AMD EPYC).", "r²SCAN DFPT permittivity and Born charges with their ground state (20 atoms, 48 k-points, further k-points of its own for the field's response): 6 s on one H100 GPU.", "Together these used 95 vCPU-minutes and 6 s of an H100."]}}